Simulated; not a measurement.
{"formula": "AgScV2O7", "space_group": "C2", "property": "elastic stiffness", "method": {"name": "r²SCAN, from the stresses under strains of about 1% with the atoms relaxed, at 0 K", "program": "dft", "known_error": "In our tests of r²SCAN on semiconductors and insulators without moments, the bulk modulus was typically 6% from the measured one (167 crystals), and the shear modulus 4%, mostly too high (57)."}, "notes": ["The constants are the independent ones, in Voigt's notation, with x along a and y in the plane of a and b.", "The first three moduli are a polycrystal's, as Hill's means of Reuss's and Voigt's bounds, and they give the sound speeds and the Debye temperature. The hydrostatic bulk modulus is a single crystal's, in the limit of zero pressure. The minimum conductivity is Cahill's estimate of what vibrations alone would carry in the same solid fully disordered, at high temperature, and isn't the crystal's.", "An elastically stable crystal can still have unstable vibrations.", "The remaining notes are on the crystal's structure and ground state.", "r²SCAN puts Cu's and Ag's filled d levels too high, so such a compound's gap is typically 0.8 to 1.5 eV too narrow, and can close."], "values": {"bulk_modulus_GPa": 95.4, "shear_modulus_GPa": 34.9, "young_modulus_GPa": 93.4, "poisson_ratio": 0.34, "elastically_stable": true, "elastic_constants_GPa": {"C11": 156, "C12": 70.3, "C13": 84.6, "C22": 105, "C23": 82.0, "C33": 157, "C44": 52.3, "C55": 52.8, "C66": 27.3, "C15": -8.5, "C25": 14.6, "C35": 13.9, "C46": 12.8}, "density_g_per_cm3": 4.05, "hydrostatic_bulk_modulus_GPa": 91.6, "bulk_modulus_bounds_GPa": [91.6, 99.1], "shear_modulus_bounds_GPa": [31.3, 38.6], "universal_anisotropy_index": 1.2, "bulk_over_shear_modulus": 2.73, "young_moduli_along_x_y_z_GPa": [92.6, 53.4, 84.1], "linear_compressibilities_along_x_y_z_per_TPa": [2.22, 7.02, 1.68], "longitudinal_sound_speed_km_per_s": 5.92, "transverse_sound_speed_km_per_s": 2.94, "mean_sound_speed_km_per_s": 3.3, "debye_temperature_K": 410, "minimum_lattice_thermal_conductivity_W_per_m_K": 1.1}, "structure": {"cell": {"a": 7.296, "b": 8.554, "c": 4.951, "beta": 103.48}, "sites": [["Ag", "2a", 0, 0, 0], ["Sc", "2a", 0, 0.6077, 0], ["V", "4c", 0.2082, 0.2661, 0.4141], ["O", "2b", 0, 0.1931, 0.5], ["O", "4c", 0.1252, 0.7846, 0.2859], ["O", "4c", 0.1613, 0.4393, 0.2528], ["O", "4c", 0.2239, 0.635, 0.8028]], "relaxed_in": "r²SCAN", "starting_structure": "a calculated one from the Open Quantum Materials Database"}, "ground_state": {"method": "r²SCAN", "program": "dft", "energy_above_hull_meV_per_atom": 0, "magnetic_order": "none"}, "run_times": {"this_property": ["r²SCAN relaxation in a fixed cell for the elastic constants, 9 runs (11 atoms, 147 k-points): from 13 s (2 steps) to 29 s (6 steps) on 16 vCPUs (AMD EPYC), summing to 3.1 min."]}}